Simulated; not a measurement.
{"formula": "Sm2Co(SO4)2(TeO3)2", "space_group": "P-1", "property": "magnetic ground state among collinear orders", "method": {"name": "r²SCAN+U (U = 2.3 eV on Co)", "program": "our DFT code", "known_error": "On oxides and halides with a U in our tests, it told rightly whether a magnet has a net moment or is an antiferromagnet in 158 of 184, missed measured ordered moments by 0.3 μB on average, and gave an order to 10 of 11 that really have none. Its competing phases and elements may have used one too. Put on one zero, their energies agreed within 0.13 meV per atom in nine of ten, but about one magnetic run in fifty ended in another state."}, "notes": ["The moments are spins alone, and a site's is that within a sphere whose radius is about 0.4 of its atom's shortest bond.", "A label such as O4 counts that element's sites, in the structure's order.", "The values with spin–orbit coupling rest on a further run, with no atom moved and the spins started along c. All the others leave it out. That run, and the one without it on the same k-points, are VASP's in r²SCAN+U, since our DFT code can't add it with our PAW files that hold 4f electrons in the core. VASP's hold them there too.", "Sm is calculated as trivalent, with its 4f electrons held in the core, so their moment and levels are left out. Its PAW file is pslibrary's, regenerated with an added f projector that was set by agreement with VASP.", "Sm's empty 4f level may really lie below the conduction band, and narrow the gap.", "VASP's runs for spin–orbit coupling didn't start from the ground state's filling of the orbitals, and with a U they may have ended in others.", "In our tests on oxides, the gap in r²SCAN with a U missed measured ones by 0.5 eV on average, and was about as often too wide as too narrow.", "The ground state's values with spin–orbit coupling are our DFT code's without it, plus the changes that VASP finds in r²SCAN+U, since our DFT code can't add it with our PAW files that hold 4f electrons in the core."], "caution": "Some of these results are doubtful; see the notes after them.", "values": {"magnetic_order_without_4f_moments": "ferromagnetic", "kind_of_order_is_decided_in_this_method": false, "net_moment_without_4f_moments_μB_per_formula_unit": 3.0, "magnetisation_without_4f_moments_T": 0.12, "site_moments_without_4f_moments_μB": {"Co": 2.62, "O4": 0.03, "O6": 0.04}, "with_spin_orbit": {"sizes_of_spin_moments_without_4f_moments_μB": {"Co": 2.63}, "net_spin_moment_without_4f_moments_μB_per_formula_unit": 3.0}, "without_it_on_the_same_k_points": {"sizes_of_spin_moments_without_4f_moments_μB": {"Co": 2.63}, "net_spin_moment_without_4f_moments_μB_per_formula_unit": 3.0}, "list_of_orders": [{"order": "spins opposed in all of the Co–Co pairs at 5.33 Å, none at 7.91 Å and none at 8.18 Å", "energy_meV_per_magnetic_atom": -0.7}, {"order": "spins opposed in all of the Co–Co pairs at 5.33 Å, none at 7.91 Å and all at 8.18 Å", "energy_meV_per_magnetic_atom": -0.7}, {"order": "spins opposed in all of the Co–Co pairs at 5.33 Å, all at 7.91 Å and none at 8.18 Å", "energy_meV_per_magnetic_atom": -0.7}, {"order": "spins opposed in all of the Co–Co pairs at 5.33 Å, all at 7.91 Å and all at 8.18 Å", "energy_meV_per_magnetic_atom": -0.7}, {"order": "parallel spins", "energy_meV_per_magnetic_atom": 0}]}, "structure": {"cell": {"a": 5.333, "b": 7.908, "c": 8.184, "alpha": 64.69, "beta": 72.67, "gamma": 86.44}, "sites": [["Sm", "2i", 0.0861, 0.2503, 0.5179], ["Co", "1a", 0, 0, 0], ["Te", "2i", 0.4808, 0.7313, 0.1572], ["S", "2i", 0.2239, 0.7528, 0.7519], ["O", "2i", 0.0791, 0.5945, 0.7616], ["O", "2i", 0.1234, 0.778, 0.9273], ["O", "2i", 0.1789, 0.9213, 0.5875], ["O", "2i", 0.2524, 0.9234, 0.1646], ["O", "2i", 0.2535, 0.5655, 0.3926], ["O", "2i", 0.2798, 0.1913, 0.7556], ["O", "2i", 0.4928, 0.2752, 0.2827]], "relaxed_in": "r²SCAN+U (U = 2.3 eV on Co)", "starting_structure": "a calculated one from the Materials Project"}, "ground_state": {"method": "r²SCAN+U", "program": "our DFT code", "energy_above_hull_meV_per_atom": 0}, "notes_on_the_results": {"notes": ["By their coarse meshes of k-points, the list's energies can be several meV off.", "The magnetic order is undecided, since the lowest states are too close to rank with confidence. One of them has opposed spins and no net moment, and the values are for another.", "No state is clearly lower than this one, of those found from nine collinear starts. The list's distances and energies, per Co, are from rougher runs with fewer k-points, on the structure relaxed from parallel spins. With the full k-points, and relaxed only where that promised a gain, the best other state lies 0.7 meV per Co lower. That is so slight that parallel spins are shown by convention. The gap depends on the order: in r²SCAN+U and on the same k-points, another state, with opposed spins and no net moment, has a gap that is 0.08 eV wider. The list leaves out further states, from 0.0 up.", "The electrons with a U may settle in several states, and this is the lowest that a search found in this cell."]}}